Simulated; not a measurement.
{"formula": "Cu2GeO4", "space_group": "I4_1/amd", "property": "orbital make-up of the electronic states", "method": {"name": "r²SCAN, with Löwdin's projections of the states", "program": "our DFT code", "known_error": "In our tests on 61 crystals, our DFT code and VASP agreed within 0.05 eV on a centre and 1 point on a share nine times in ten, but another choice of orbitals often changes a share by 10 to 60% of itself, and typically moves a centre by 0.1 eV, or by 0.3 for an early metal's d and 0.7 for a metal's p."}, "notes": ["Our DFT code projects the states on free atoms' orbitals, made orthogonal by Löwdin's method, and our own script averages over energy, so counts and shares are approximate.", "A shell's centre is the mean energy of the middle 80% of its filled states, over all its element's atoms, and its marks are the means around their 10% and 90% points. Its count includes its share of the bonds, so a formally empty shell has one too.", "What a shell has below the lowest energy that is counted, as in the 2s bands of N, O and F, is left out, so its count can be short.", "Energies are from the valence-band top, and states are counted down to −12 eV, or −17 for Ge 4s. A shell may have gaps between its marks, so its centre is a mean and needn't be a level. Weight in a distant band can pull a mark far out, and the centre too.", "The shares of the highest filled and the lowest empty state are means over any states that are degenerate with them. Those within 0.3 eV can differ, since a flatter band nearby can outweigh that state.", "The rest of the states lies in shells that aren't named, such as most elements' outer s, or in no orbital, as between the atoms. Most metals' empty p shells aren't projected on, so their neighbours' counts and shares take in part of that weight.", "The remaining notes are on the crystal's structure and ground state.", "r²SCAN can choose the wrong magnetic order, or give one to a crystal that really has none."], "caution": "The crystal's structure or ground state is in some doubt; see the notes after the results.", "structure": {"origin_choice": 2, "cell": {"a": 5.556, "c": 9.809}, "sites": [["Cu", "8c", 0, 0, 0], ["Ge", "4b", 0, 0.25, 0.375], ["O", "16h", 0, 0.0094, 0.73]], "relaxed_in": "r²SCAN", "starting_structure": "a calculated one from the Materials Project"}, "values": {"filled_shells": {"Cu 3d": {"electrons_per_atom": 9.2, "centre_eV": -2.09, "lower_mark_eV": -4.7, "upper_mark_eV": -0.6}, "Ge 4s": {"electrons_per_atom": 0.5, "centre_eV": -8.31, "lower_mark_eV": -8.9, "upper_mark_eV": -4.2}, "Ge 4p": {"electrons_per_atom": 1.0, "centre_eV": -5.14, "lower_mark_eV": -6.5, "upper_mark_eV": -1.5}, "O 2p": {"electrons_per_atom": 5.1, "centre_eV": -3.64, "lower_mark_eV": -6.7, "upper_mark_eV": -0.8}}, "shares_within_0.3_eV_of_the_valence_band_top_percent": {"O 2p": 56, "Cu 3d": 40, "Ge 4p": 1, "the rest": 3}, "shares_within_0.3_eV_of_the_conduction_band_bottom_percent": {"Cu 3d": 63, "O 2p": 29, "Ge 4p": 2, "Ge 4s": 1, "the rest": 6}, "shares_of_the_highest_filled_state_percent": {"O 2p": 59, "Cu 3d": 37, "Ge 4p": 1, "the rest": 3}, "shares_of_the_lowest_empty_state_percent": {"Cu 3d": 65, "O 2p": 24, "Ge 4s": 2, "Ge 4p": 1, "the rest": 8}}, "ground_state": {"method": "r²SCAN", "program": "our DFT code", "energy_above_hull_meV_per_atom": 42, "magnetic_order": "antiferromagnetic"}, "notes_on_the_results": {"notes": ["The remaining notes are on the crystal's structure and ground state.", "Without a U, the gap in r²SCAN of a compound with moments on an open d shell can be several times too narrow."]}, "run_times": {"this_property": ["Our DFT code, r²SCAN single point with density of states (28 atoms, 4×4×4 k-mesh, 567-point k-mesh for the density of states, spin-polarised): 47 s on 16 vCPUs (AMD EPYC)."]}}